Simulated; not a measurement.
{"formula": "NiRuTeO6", "space_group": "P-31c", "property": "Bader charges", "method": {"name": "r²SCAN+U (U = 2.4 eV on Ni), with Bader's analysis of the density", "program": "our DFT code", "known_error": "In our tests on over 100 crystals, our DFT code's and VASP's mean charges of an element differed by 0.01 e in the median, and by about 0.3 e at most, in perchlorates, where our DFT code's match a calculation with all the electrons."}, "notes": ["A Bader charge is not an oxidation state: in a salt it's usually smaller, and in an alloy it also counts how the atoms share the space.", "Our own script averages the atoms' charges, and gives any maximum of the density on a bond between two like atoms of a non-metal or metalloid to those atoms.", "Electrons between the atoms, as in an electride, count as an atom's unless the density has a maximum there.", "The values leave out spin–orbit coupling.", "The remaining notes are on the crystal's structure and ground state.", "The magnetic orders were compared without spin–orbit coupling, which is strong on Ru, and can change which is lowest.", "r²SCAN+U can choose the wrong magnetic order, or give one to a crystal that really has none."], "caution": "The crystal's structure or ground state is in some doubt; see the notes after the results.", "values": {"mean_charges_e": {"Ni": 1.44, "Ru": 1.9, "Te": 3.28, "O": -1.1}, "mean_basin_volumes_Å3": {"Ni": 9.4, "Ru": 10.5, "Te": 9.0, "O": 11.7}}, "structure": {"cell": {"a": 5.115, "c": 8.743}, "sites": [["Ni", "2b", 0, 0, 0], ["Ru", "2c", "1/3", "2/3", 0.25], ["Te", "2d", "2/3", "1/3", 0.25], ["O", "12i", 0.0032, 0.3498, 0.6309]], "relaxed_in": "r²SCAN+U (U = 2.4 eV on Ni)", "starting_structure": "a calculated one from the Alexandria database"}, "ground_state": {"method": "r²SCAN+U", "program": "our DFT code", "energy_above_hull_meV_per_atom": 73, "magnetic_order": "ferrimagnetic"}, "notes_on_the_results": {"notes": ["The remaining notes are on the crystal's structure and ground state.", "The Ru ions lie on a symmetry axis and, by a rough count from the net moment, may have their d level partly filled, and no run started from a Jahn–Teller distortion that alternates from ion to ion. So r²SCAN+U could have missed a gap that needs such a distortion, or an order of the orbitals or charges.", "The crystal comes out as a metal with its U, which suits insulators: a U favours moments, and an order of charges or orbitals that would open a gap can be missed."]}, "run_times": {"this_property": ["Our DFT code, r²SCAN+U single point with Bader charges (18 atoms, 600 k-points, spin-polarised): 46 s on 16 vCPUs (AMD EPYC)."]}}